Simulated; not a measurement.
{"formula": "U2OsAl3", "space_group": "P6_3/mmc", "property": "plasma frequency and Fermi velocity", "method": {"name": "r²SCAN", "program": "The DFT code and BoltzTraP2 26.3.1", "known_error": "In our tests on 28 metals, its plasma frequencies missed the measured ones by 13% in the median and were mostly too high, most of all in the magnets Fe and FeSn, at 1.7 and 2.6 times the measured."}, "notes": ["BoltzTraP2 interpolated the bands from 95 irreducible k-points. The sums over the Fermi surface are at 300 K, without spin–orbit coupling. The plasma frequency is Drude's, unscreened. All electrons are taken to have one mean free path λ, which isn't calculated. Correlations that make electrons heavier are left out.", "In reality an actinide's 5f bands are much changed by spin–orbit coupling and by correlation, which are left out, so these figures are only a rough guide wherever those bands reach the Fermi level.", "These are the figures of the magnetic order that is given, and can change much with that order.", "The remaining notes are on the crystal's structure and ground state.", "A partly filled 5f shell has several states in r²SCAN, and a calculation can end in one that is up to 0.1 eV per atom above the lowest, with another gap and another ranking of the magnetic orders. In our tests, r²SCAN's volumes for metals with moments on uranium ran from 4% too small to 7% too large.", "DFT can miss strong correlation in the 5f bands of uranium, so the real states at the Fermi level may be quite different.", "r²SCAN can give a metal moments that are too large, or that the real one lacks, and can choose the wrong order."], "caution": "The crystal's structure or ground state is in some doubt; see the notes after the results.", "values": {"plasma_frequency_eV": 2.52, "rms_fermi_velocity_1e5_m_per_s": 2.37, "resistivity_times_mean_free_path_1e-16_ohm_m2": 24.1, "lowest_plasma_frequency_eV": 2.52, "highest_plasma_frequency_eV": 2.53, "resistivity_times_mean_free_path_along_best_axis_1e-16_ohm_m2": 18.1, "resistivity_times_mean_free_path_along_worst_axis_1e-16_ohm_m2": 28.9, "spin_polarisation_of_current_percent": -39}, "structure": {"cell": {"a": 5.438, "c": 8.829}, "sites": [["U", "4f", "1/3", "2/3", 0.0486], ["Os", "2a", 0, 0, 0], ["Al", "6h", 0.8377, 0.6754, 0.25]], "relaxed_in": "r²SCAN", "starting_structure": "a calculated one from the Materials Project"}, "ground_state": {"method": "r²SCAN", "program": "dft", "energy_above_hull_meV_per_atom": 0, "magnetic_order": "ferromagnetic"}, "notes_on_the_results": {"notes": ["The plasma frequency is 2.52 eV in the ab plane and 2.53 along c, with a root mean square of 2.52.", "The resistivity times λ is 28.9 × 10⁻¹⁶ Ω m² in the ab plane and 18.1 along c, with a harmonic mean of 24.1.", "The mean plasma frequency is 1.39 eV for the majority spin and 2.10 eV for the minority spin, which add in squares. In these sums the two spins have 0.71 and 0.11 states per eV and atom, with root-mean-square velocities of 1.41 and 5.37 × 10⁵ m/s. With one relaxation time, the current's spin polarisation is 39%, in favour of the minority spin.", "The remaining notes are on the crystal's structure and ground state.", "The ground state's moments on uranium are the spins alone, without the orbital moments that spin–orbit coupling brings. The real moments on uranium, and their order, may be quite different, and in many such metals they vanish."]}, "run_times": {"this_property": ["r²SCAN single point with band energies, 3 runs (12 atoms, 600 k-points, spin-polarised): from 43 s (bands at 48 k-points) to 69 s (bands at 320 k-points) on 16 vCPUs (AMD EPYC), summing to 2.7 min.", "BoltzTraP2, band interpolation and Boltzmann transport, 2 runs (12 atoms, 16 bands): 6 s (48 irreducible k-points) and 7 s (95 irreducible k-points) on 4 vCPUs (Intel Xeon).", "Together these used 44 vCPU-minutes."]}}